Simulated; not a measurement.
{"formula": "Rh4Zn", "space_group": "I4/m", "property": "electric field gradients and quadrupole couplings", "method": {"name": "r²SCAN", "program": "dft", "known_error": "In our tests on 74 crystals, 83 quadrupole couplings of various elements lay typically 10% from the measured ones, and within 25% four times in five, though small ones can be far off."}, "notes": ["The gradients are for atoms at rest. Vzz is the tensor's principal value of largest size. A coupling is the size of eQVzz/h, for the isotope's tabulated quadrupole moment Q (Stone, IAEA, INDC(NDS)-0833, 2021)."], "caution": "Some of these results are doubtful; see the notes after them.", "structure": {"cell": {"a": 5.992, "c": 3.8}, "sites": [["Rh", "8h", 0.1975, 0.3978, 0], ["Zn", "2a", 0, 0, 0]], "relaxed_in": "r²SCAN", "starting_structure": "a calculated one from the Alexandria database"}, "values": {"sites": {"Rh": {"Vzz_1e21_V_per_m2": -1.94, "asymmetry": 0.84}, "Zn": {"Vzz_1e21_V_per_m2": 0.64, "asymmetry": 0.0, "Vzz_axis": "along c", "isotope": "67Zn", "quadrupole_coupling_size_MHz": 1.88, "highest_NQR_line_MHz": 0.564}}}, "ground_state": {"method": "r²SCAN", "program": "dft", "energy_above_hull_meV_per_atom": 29, "magnetic_order": "none"}, "notes_on_the_results": {"notes": ["At Rh, a coarser mesh of k-points may change the gradient by up to a quarter, or by 0.04 × 10²¹ V/m² where it is small.", "Where the asymmetry is near 1, Vzz's sign and axis say little."]}, "run_times": {"this_property": ["r²SCAN single point with electric field gradients (5 atoms, 6,000 k-points): 7 s on 16 vCPUs (AMD EPYC).", "r²SCAN single point with electric field gradients (5 atoms, 2,916 k-points): 27 s on 4 vCPUs (AMD EPYC).", "Together these used 3.7 vCPU-minutes."]}}